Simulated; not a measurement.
{"formula": "Hf5CuSn3", "space_group": "P6_3/mcm", "property": "plasma frequency and Fermi velocity", "method": {"name": "r²SCAN", "program": "The DFT code and BoltzTraP2 26.3.1", "known_error": "In our tests on 28 metals, its plasma frequencies missed the measured ones by 13% in the median and were mostly too high, most of all in the magnets Fe and FeSn, at 1.7 and 2.6 times the measured."}, "notes": ["BoltzTraP2 interpolated the bands from 2304 irreducible k-points. The sums over the Fermi surface are at 300 K, without spin–orbit coupling. The plasma frequency is Drude's, unscreened. All electrons are taken to have one mean free path λ, which isn't calculated. Correlations that make electrons heavier are left out."], "structure": {"cell": {"a": 8.547, "c": 5.793}, "sites": [["Hf", "4d", "1/3", "2/3", 0], ["Hf", "6g", 0.2615, 0, 0.25], ["Cu", "2b", 0, 0, 0], ["Sn", "6g", 0.6123, 0, 0.25]], "relaxed_in": "r²SCAN", "starting_structure": "a calculated one from the Materials Project"}, "values": {"plasma_frequency_eV": 2.79, "rms_fermi_velocity_1e5_m_per_s": 2.72, "resistivity_times_mean_free_path_1e-16_ohm_m2": 19.1, "lowest_plasma_frequency_eV": 2.11, "highest_plasma_frequency_eV": 3.8, "resistivity_times_mean_free_path_along_best_axis_1e-16_ohm_m2": 11.0, "resistivity_times_mean_free_path_along_worst_axis_1e-16_ohm_m2": 30.2}, "ground_state": {"method": "r²SCAN", "program": "dft", "energy_above_hull_meV_per_atom": 0, "magnetic_order": "none"}, "notes_on_the_results": {"notes": ["The plasma frequency is 2.11 eV in the ab plane and 3.80 along c, with a root mean square of 2.79. On their own k-mesh, these sums have 0.82 states per eV and atom at the Fermi level.", "The resistivity times λ is 30.2 × 10⁻¹⁶ Ω m² in the ab plane and 11.0 along c, with a harmonic mean of 19.1."]}, "run_times": {"this_property": ["r²SCAN single point with band energies, 13 runs (18 atoms, 175 k-points): from 18 s (bands at 35 k-points) to 3.7 min (bands at 320 k-points) on 16 vCPUs (Intel Xeon), summing to 24 min.", "BoltzTraP2, band interpolation and Boltzmann transport, 6 runs (18 atoms): from 3 s (12 bands, 35 irreducible k-points) to 47 s (12 bands, 2,304 irreducible k-points) on 4 vCPUs (Intel Xeon), summing to 69 s.", "Together these used 6.6 vCPU-hours."]}}